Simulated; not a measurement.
{"formula": "BaSrMgAs2", "space_group": "Cmc2_1", "property": "Pockels effect", "method": {"name": "r²SCAN perturbation theory for χ⁽²⁾, the Raman tensors and the Born charges, and r²SCAN+rVV10 finite displacements for the vibrations at Γ, in a clamped cell at 0 K and at low optical frequency", "program": "The DFT code, with our own scripts for combining those by Veithen, Gonze and Ghosez's formula", "known_error": "In our tests on three crystals whose gaps in r²SCAN are under 1.5 eV, CdSe's r was 0.9 times the measured one, GaAs's 1.4 times, and CuCl's had the wrong sign."}, "notes": ["r is in Voigt's notation, with x, y and z along a, b and c. Symmetry gives the entries that aren't listed, and all change sign in the inverted crystal.", "Each largest value is over all polarisations of the light and directions of the field. The field's sense, which isn't given, is the one that makes r positive, and its parts' signs follow that.", "A field E changes the refractive index n by −n³rE/2.", "The remaining notes are on the crystal's structure and ground state.", "The gap in r²SCAN+rVV10 is typically 20 to 30% too narrow, by our tests."], "caution": "The crystal's structure or ground state is in some doubt; see the notes after the results.", "structure": {"cell": {"a": 4.466, "b": 16.452, "c": 8.246}, "sites": [["Ba", "4a", 0, 0.0503, 0], ["Sr", "4a", 0, 0.2022, 0.3407], ["Mg", "4a", 0, 0.4037, 0.1393], ["As", "4a", 0, 0.1781, 0.7082], ["As", "4a", 0, 0.4428, 0.8085]], "relaxed_in": "r²SCAN+rVV10", "starting_structure": "a calculated one from the Open Quantum Materials Database"}, "values": {"largest_r_pm_per_V": 2.15, "largest_n3r_pm_per_V": 48.3, "largest_n3r_over_the_permittivity_along_the_field_pm_per_V": 3.28, "of_the_largest_r": {"light_polarised": "along c", "field": "along c", "electrons_part_pm_per_V": -0.24, "ions_part_pm_per_V": 2.39, "clamped_permittivity_along_the_field": 14.7, "vibrations_that_give_most": [{"frequency_cm-1": 129, "part_pm_per_V": 1.65, "kinetic_energy": "61% on As, 23% on Ba and 13% on Sr"}, {"frequency_cm-1": 175, "part_pm_per_V": 0.56, "kinetic_energy": "81% on Mg and 16% on As"}, {"frequency_cm-1": 162, "part_pm_per_V": -0.43, "kinetic_energy": "69% on As and 27% on Sr"}]}, "r_pm_per_V": {"r33": -2.15, "r23": 1.74, "r42": 1.07, "r13": 1.03, "r51": 0.8}, "electrons_parts_pm_per_V": {"r33": 0.24, "r23": 0.48, "r42": 0.46, "r13": 0.81, "r51": 0.82}, "ions_parts_pm_per_V": {"r33": -2.39, "r23": 1.27, "r42": 0.62, "r13": 0.22, "r51": -0.02}, "refractive_indices_for_light_polarised": {"along a": 2.833, "along b": 2.755, "along c": 2.82}}, "ground_state": {"method": "r²SCAN+rVV10", "program": "dft", "energy_above_hull_meV_per_atom": 50, "magnetic_order": "none"}, "notes_on_the_results": {"notes": ["The electrons' response keeps r²SCAN's own gap, which is about 1.4 eV on its k-mesh, though a mesh can miss the band edges. The cell is clamped, as above its acoustic resonances, so the part that a piezoelectric strain adds is left out.", "The product n³r is largest for about the same light and field as r.", "The ratio of n³r to the clamped permittivity along the field is largest for about the same light and field as r.", "The remaining notes are on the crystal's structure and ground state.", "The crystal lies 50 meV per atom above another structure of this formula, one built by analogy with a form of BaCaMgAs₂, in space group Cmc2_1 too but with its atoms arranged differently."]}, "run_times": {"this_property": ["r²SCAN DFPT Raman tensors and χ⁽²⁾ with their ground state (10 atoms, 75 k-points, 726-point k-mesh for the density and further k-points of its own for the field's response): 9.5 min on 16 vCPUs (Intel Xeon).", "r²SCAN+rVV10 finite-difference Γ-point phonons with their ground state (10 atoms, 80 k-points): 67 s on 16 vCPUs (AMD EPYC).", "r²SCAN DFPT permittivity and Born charges with their ground state (10 atoms, 80 k-points, further k-points of its own for the field's response): 1.7 min on 16 vCPUs (Intel Xeon).", "Together these used 3.3 vCPU-hours."]}}